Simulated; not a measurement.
{"formula": "CaNiRuP2", "space_group": "I-4m2", "property": "magnetic moments under pressure", "method": {"name": "r²SCAN, from cells of slightly less and more volume with the shape and atoms relaxed, at 0 K", "program": "dft", "known_error": "In our tests of r²SCAN on three strongly magnetic metals, the net moment's fall with pressure was within 12% of the measured one in two of them, but three times too small in YFe₂, and in 29 crystals whose d ln m/d ln V was 1 or more, another meta-GGA found no magnetic order in half, and typically differed by a factor of two in the rest."}, "caution": "The crystal's structure or ground state is in some doubt; see the notes after the results.", "structure": {"cell": {"a": 3.914, "c": 9.806}, "sites": [["Ca", "2a", 0, 0, 0], ["Ni", "2c", 0, 0.5, 0.25], ["Ru", "2d", 0, 0.5, 0.75], ["P", "4e", 0, 0, 0.3764]], "relaxed_in": "r²SCAN", "starting_structure": "a calculated one from the Open Quantum Materials Database"}, "values": {"log_moment_slope_with_log_volume": 3.74, "hydrostatic_bulk_modulus_GPa": 103}, "ground_state": {"method": "r²SCAN", "program": "dft", "energy_above_hull_meV_per_atom": 86, "magnetic_order": "antiferromagnetic"}, "notes_on_the_results": {"notes": ["With 2% less and more volume (steps of 0.02 in ln V), and the shape and atoms relaxed, in the same magnetic order, the pressure changes by +2.25 and −1.89 GPa, which is a bulk modulus of 103 GPa. Each 1% of volume changes a by 0.22% and c by 0.55%.", "The integral of the spin density's size, which is 0.16 μB per atom, changes by −8.87% when squeezed and by +6.08% when stretched, so d ln m/d ln V is 3.74.", "The remaining notes are on the crystal's structure and ground state.", "DFT often gives a metal weak moments that the real one lacks, so this one's may not be real."]}, "run_times": {"this_property": ["r²SCAN relaxation in a fixed cell, 7 runs (10 atoms, 588 k-points, spin-polarised): from 13 s (1 step) to 27 s (4 steps) on 16 vCPUs (AMD EPYC), summing to 2.5 min."]}}